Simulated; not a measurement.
{"formula": "Ag2SnGeBr6", "space_group": "R3", "property": "spin–orbit splittings at the band edges", "method": {"name": "r²SCAN with spin–orbit coupling", "program": "dft", "known_error": "In our tests on 11 semiconductors with no atom heavier than tellurium, r²SCAN's split-off energies were typically 5% under the measured ones (in Carrier and Wei, arXiv:cond-mat/0403409), while its gaps are usually too narrow, and its spin splittings have had only one test against measurement (Sakano et al., arXiv:1205.3005)."}, "notes": ["The bands, and so the gap, were made self-consistent with spin–orbit coupling, with no atom moved.", "Coordinates of k are in the reciprocal axes of the conventional cell.", "The remaining notes are on the crystal's structure and ground state.", "r²SCAN+rVV10 puts Cu's and Ag's filled d levels too high, so such a compound's gap is typically 1 to 2 eV too narrow, and can close."], "values": {"r²SCAN_gap_without_the_coupling_eV": 2.52, "r²SCAN_gap_with_the_coupling_eV": 2.43, "valence_top_at": "near k = (0, 0.04, 0.02)", "conduction_bottom_at": "near k = (0.22, −0.19, 0.27)", "valence_spin_splitting_meV": 34, "valence_spin_splitting_coefficient_α_eV_Å": 0.43, "conduction_spin_splitting_meV": 46}, "structure": {"cell": {"a": 7.273, "c": 19.848}, "sites": [["Ag", "3a", 0, 0, 0], ["Ag", "3a", 0, 0, 0.4842], ["Sn", "3a", 0, 0, 0.1812], ["Ge", "3a", 0, 0, 0.6692], ["Br", "9b", 0.0038, 0.3097, 0.0956], ["Br", "9b", 0.0224, 0.6299, 0.2612]], "relaxed_in": "r²SCAN+rVV10", "starting_structure": "a calculated one from the Alexandria database"}, "ground_state": {"method": "r²SCAN+rVV10", "program": "dft", "energy_above_hull_meV_per_atom": 37, "magnetic_order": "none"}, "notes_on_the_results": {"notes": ["Without the coupling, the valence edge at Γ has three levels within 234 meV. With it, the second pair of levels there lies 240 meV lower than the first, and the third 255 meV lower. The closest fit to one threefold level has a split-off energy of 26 meV. That doesn't count as a value, since the fit misses one of the levels by 8.5 meV.", "Without the coupling, the conduction edge isn't a threefold level that lies clear of the other bands, so it gets no split-off energy.", "Spins at the valence edge: the band's two branches lie 34 meV apart. The edge lies 0.042 Å⁻¹ from Γ, where time reversal makes them meet, and 10 meV higher than the band there. Near Γ they part by 2αk, with a linear coefficient α of 0.43 eV Å across [0 0 1] and next to nothing along it. The spins circle round the point at right angles to k, in Rashba's pattern. Their component along any one axis makes up at most 50% of their squared length, with each direction of k weighted by its splitting squared. Rashba's pattern makes up 95% of the spins' squared length, with the same weights.", "Spins at the conduction edge: the band's two branches lie 46 meV apart. The edge is a valley away from the k-points at which time reversal makes them meet, so it has no linear coefficient. Of such points the band comes nearest to the edge at Γ, 38 meV higher, near which its branches part by 2αk, with α of 0.56 eV Å in every direction."]}, "run_times": {"this_property": ["r²SCAN single point, 2 runs (10 atoms): 12 s (50 k-points) and 20 s (5×5×5 k-mesh) on 4 vCPUs (Intel Xeon).", "r²SCAN single point with band energies, 4 runs (10 atoms, 50 k-points): from 18 s (bands at 15 k-points) to 37 s (bands at 41 k-points) on 4 vCPUs (Intel Xeon), summing to 1.7 min.", "r²SCAN+SOC single point with band energies (10 atoms, 50 k-points, with a search for the band edges over many further k-points): 38 s on 16 vCPUs (Intel Xeon).", "Together these used 19 vCPU-minutes."]}}